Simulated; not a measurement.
{"formula": "Bi2CdO6", "space_group": "P321", "property": "elastic stiffness", "method": {"name": "r²SCAN, from the stresses under strains of about 1% with the atoms relaxed, at 0 K", "program": "dft", "known_error": "In our tests of r²SCAN on semiconductors and insulators without moments, the bulk modulus was typically 6% from the measured one (167 crystals), and the shear modulus 4%, mostly too high (57). The strained cells have tetrahedra with Blöchl's correction."}, "notes": ["The constants are the independent ones, in Voigt's notation, with x along a and y in the plane of a and b.", "The first three moduli are a polycrystal's, as Hill's means of Reuss's and Voigt's bounds, and they give the sound speeds and the Debye temperature. The hydrostatic bulk modulus is a single crystal's, in the limit of zero pressure. The minimum conductivity is Cahill's estimate of what vibrations alone would carry in the same solid fully disordered, at high temperature, and isn't the crystal's.", "An elastically stable crystal can still have unstable vibrations.", "The values leave out spin–orbit coupling.", "The remaining notes are on the crystal's structure and ground state.", "The gap of an oxide of Zn, Cd, In or tetravalent Sn in r²SCAN is often half the real one."], "structure": {"cell": {"a": 9.336, "c": 4.971}, "sites": [["Bi", "1a", 0, 0, 0], ["Bi", "2d", "1/3", "2/3", 0.4946], ["Bi", "3f", 0.3017, 0, 0.5], ["Cd", "3e", 0.6307, 0, 0], ["O", "6g", 0.0978, 0.8841, 0.2384], ["O", "6g", 0.1177, 0.5258, 0.2689], ["O", "6g", 0.2196, 0.4451, 0.7244]], "relaxed_in": "r²SCAN", "starting_structure": "a calculated one from the Materials Cloud three-dimensional crystals database, as copied in the data set Massive Atomic Diversity"}, "values": {"bulk_modulus_GPa": 121, "shear_modulus_GPa": 42.2, "young_modulus_GPa": 113, "poisson_ratio": 0.34, "elastically_stable": true, "elastic_constants_GPa": {"C11": 193, "C12": 98.0, "C13": 94.3, "C33": 144, "C44": 42.6, "C14": -1.1}, "density_g_per_cm3": 8.32, "hydrostatic_bulk_modulus_GPa": 120, "bulk_modulus_bounds_GPa": [120, 123], "shear_modulus_bounds_GPa": [41.7, 42.7], "universal_anisotropy_index": 0.14, "bulk_over_shear_modulus": 2.87, "young_moduli_along_x_y_z_GPa": [121, 121, 82.8], "linear_compressibilities_along_x_y_z_per_TPa": [2.06, 2.06, 4.24], "longitudinal_sound_speed_km_per_s": 4.62, "transverse_sound_speed_km_per_s": 2.25, "mean_sound_speed_km_per_s": 2.53, "debye_temperature_K": 313, "minimum_lattice_thermal_conductivity_W_per_m_K": 0.88}, "ground_state": {"method": "r²SCAN", "program": "dft", "energy_above_hull_meV_per_atom": 37, "magnetic_order": "none"}, "run_times": {"this_property": ["r²SCAN relaxation in a fixed cell for the elastic constants, 5 runs (27 atoms, 896 k-points): from 65 s (3 steps) to 3.3 min (6 steps) on 16 vCPUs, summing to 11 min.", "r²SCAN single point for the elastic constants (27 atoms, 896 k-points): 43 s on 16 vCPUs (AMD EPYC).", "Together these used 3.0 vCPU-hours."]}}